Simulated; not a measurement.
{"formula": "NiTi3Sb2(PO4)6", "space_group": "R3", "property": "band gap and magnetic moments under pressure", "method": {"name": "r²SCAN+U (U = 2.4 eV on Ni and 1.4 eV on Ti), from cells of slightly less and more volume with the shape and atoms relaxed, at 0 K", "program": "dft", "known_error": "In our tests of r²SCAN on nine mostly stiff crystals without moments, the gap's dE/d ln V was on average 1.0 eV from the measured one and its dE/dP 7 meV per GPa, though a soft crystal's error per GPa can be many times that, and those tests say nothing of a magnet's slopes."}, "notes": ["The slopes leave out spin–orbit coupling, which can change them.", "The remaining notes are on the crystal's structure and ground state.", "In our tests on oxides, the gap in r²SCAN with a U missed measured ones by 0.5 eV on average, and was about as often too wide as too narrow.", "r²SCAN+U can choose the wrong magnetic order, or give one to a crystal that really has none."], "caution": "Some of these results are doubtful; see the notes after them.", "values": {"gap_slope_with_pressure_meV_per_GPa": -13.0, "gap_slope_with_log_volume_eV": 0.54, "least_direct_gap_slope_with_log_volume_eV": 0.47, "log_moment_slope_with_log_volume": 0.01, "hydrostatic_bulk_modulus_GPa": 41.7}, "structure": {"cell": {"a": 8.428, "c": 23.224}, "sites": [["Ni", "3a", 0, 0, 0.009], ["Ti", "3a", 0, 0, 0.1996], ["Ti", "3a", 0, 0, 0.5024], ["Ti", "3a", 0, 0, 0.6988], ["Sb", "3a", 0, 0, 0.3729], ["Sb", "3a", 0, 0, 0.8825], ["P", "9b", 0.0024, 0.2902, 0.0947], ["P", "9b", 0.0431, 0.6667, 0.2635], ["O", "9b", 0.0265, 0.8127, 0.5406], ["O", "9b", -0.0182, 0.8055, 0.2569], ["O", "9b", 0.0568, 0.2089, 0.746], ["O", "9b", 0.0859, 0.2358, 0.0466], ["O", "9b", 0.1307, 0.4513, 0.8195], ["O", "9b", 0.1683, 0.7097, 0.3152], ["O", "9b", 0.1439, 0.5068, 0.1009], ["O", "9b", 0.1971, 0.7304, 0.6071]], "relaxed_in": "r²SCAN+U (U = 2.4 eV on Ni and 1.4 eV on Ti)", "starting_structure": "a calculated one from the Alexandria database"}, "ground_state": {"method": "r²SCAN+U", "program": "dft", "energy_above_hull_meV_per_atom": 62, "band_gap_eV": 0.92, "band_gap_with_spin_orbit_eV": 0.91, "magnetic_order": "ferromagnetic", "kind_of_order_is_decided_in_this_method": false}, "notes_on_the_results": {"notes": ["With 2% less and more volume (steps of 0.02 in ln V), and the shape and atoms relaxed, in the same magnetic order, the pressure changes by +0.83 and −0.83 GPa, which is a bulk modulus of 41.7 GPa. Each 1% of volume changes a by 0.47% and c by 0.07%.", "The r²SCAN+U gap changes by −8 meV when squeezed and by +13 meV when stretched, so dE/d ln V is 0.54 eV and dE/dP is −13.0 meV per GPa. The two sides differ, so that slope is rough.", "The least direct gap changes by −7 meV when squeezed and by +12 meV when stretched, so its dE/d ln V is 0.47 eV and its dE/dP is −11.2 meV per GPa. The two sides differ, so that slope is rough.", "The integral of the spin density's size, which is 0.12 μB per atom, changes by −0.02% when squeezed and by +0.02% when stretched, so d ln m/d ln V is 0.01. The net moment doesn't change.", "Its elastic constants didn't settle whether the structure is mechanically stable, and these results are for it with its symmetry kept.", "A slope of under 1 eV in the volume is within the method's error, so even its sign is unsure.", "The remaining notes are on the crystal's structure and ground state.", "The crystal's relaxation moved far from the starting structure.", "The magnetic order is undecided, since the lowest states are too close to rank with confidence."]}, "run_times": {"this_property": ["r²SCAN+U relaxation in a fixed cell, 5 runs (36 atoms, 98 k-points, spin-polarised): from 1.9 min (5 steps) to 4.8 min (11 steps) on 16 vCPUs (AMD EPYC), summing to 16 min.", "r²SCAN+U single point with band energies, 3 runs (36 atoms, 98 k-points, bands at 35 k-points, spin-polarised): 55 to 60 s each on 16 vCPUs (AMD EPYC), summing to 2.8 min.", "Together these used 5.1 vCPU-hours."]}}